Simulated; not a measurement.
{"series": "A free film of a compound in the phase non-polar orthorhombic (Pbcn) with (110) faces, 4 layers of cations thick, at its crystal's own lattice, bare", "what_changes": "the compound", "about": "These values are gathered from the members' own records, and the series may have further members that aren't given here. A pair of members is compared in the methods that have both. The methods disagree on it if two put it in opposite orders, each by more than any stated margin, and it's otherwise too close to tell if one is within that margin. Signs are counted likewise. A percentage is null where the mean size is within the margin. Agreement between methods doesn't show that they're right.", "quantities": [{"quantity": "the mean surface energy of its two faces, in J/m²", "methods_and_checks": ["Single points, in VASP unless another code is named, on r²SCAN+rVV10 structures that the learned potential PET-MAD searched, at 0 K with static nuclei. One-shot HSE06 is HSE06's energy and levels on r²SCAN+rVV10's orbitals, without self-consistency. r²SCAN+rVV10's bare surface energies, as means over Wulff shapes, against 17 measured on oxides, nearly all by calorimetry on powders: 28% off on average (our mark is 25%), and 7 are too large in size; the changes between them are 79% off (mark 50%), and 37 of 49 go the right way. This missed our marks. The measurements disagree too: monoclinic ZrO2 has 3.45 J/m² by its heat of solution (Radha et al., 2009), and 1.93 by that of adsorbing water (Drazin and Castro, 2015). r²SCAN+rVV10's shifts of the outer atoms, against 18 from diffraction on TiO2, Al2O3, MgO and ZnO: 64% off on average (our mark is 40%), and 12 are too large in size; 16 of 18 have the right sign. This missed our marks. A search with twice the effort, from another seed, found a lower form, by over 0.02 J/m², in 0 of 40 bare films that keep their phase. The largest gain was 0.00 J/m², or 0% of their mean surface energy. The records give the forms so found, but a film with no such start may have missed as much."], "members": [{"member": "HfO2", "r²SCAN+rVV10": 1.821, "r²SCAN": 1.613, "PBEsol": 1.469, "LDA": 1.622, "one-shot HSE06": 1.476, "HSE06": 1.471, "PBEsol in Quantum ESPRESSO": 1.458}, {"member": "ZrO2", "note": "A film that we count as having left this phase is 0.07 J/m² lower in r²SCAN+rVV10. ZrO2's free Pbcn crystal isn't quite a minimum in r²SCAN+rVV10. ", "r²SCAN+rVV10": 1.659, "r²SCAN": 1.484, "PBEsol": 1.325, "LDA": 1.459, "one-shot HSE06": 1.439, "HSE06": 1.431}, {"member": "Hf0.5Zr0.5O2", "r²SCAN+rVV10": 1.749, "r²SCAN": 1.547, "PBEsol": 1.408, "LDA": 1.565, "one-shot HSE06": 1.42, "HSE06": 1.417}], "agreement": {"margin": 0.02, "all methods": {"on_each_member's_sign": {"agree": 3, "disagree": 0}, "on_each_pair's_order": {"agree": 2, "disagree": 0, "too_close_to_tell": 1}}, "r²SCAN against r²SCAN+rVV10": {"on_each_member's_sign": {"agree": 3, "disagree": 0}, "on_each_pair's_order": {"agree": 3, "disagree": 0}, "mean_difference": -0.195, "mean_absolute_difference_as_percent_of_the_mean_size": 11.2, "mean_absolute_difference_in_changes_between_members_as_percent_of_their_mean_size": 20.4}, "PBEsol against r²SCAN+rVV10": {"on_each_member's_sign": {"agree": 3, "disagree": 0}, "on_each_pair's_order": {"agree": 3, "disagree": 0}, "mean_difference": -0.342, "mean_absolute_difference_as_percent_of_the_mean_size": 19.6, "mean_absolute_difference_in_changes_between_members_as_percent_of_their_mean_size": 11.1}, "LDA against r²SCAN+rVV10": {"on_each_member's_sign": {"agree": 3, "disagree": 0}, "on_each_pair's_order": {"agree": 3, "disagree": 0}, "mean_difference": -0.194, "mean_absolute_difference_as_percent_of_the_mean_size": 11.1, "mean_absolute_difference_in_changes_between_members_as_percent_of_their_mean_size": 9.9}, "one-shot HSE06 against r²SCAN+rVV10": {"on_each_member's_sign": {"agree": 3, "disagree": 0}, "on_each_pair's_order": {"agree": 2, "disagree": 0, "too_close_to_tell": 1}, "mean_difference": -0.298, "mean_absolute_difference_as_percent_of_the_mean_size": 17.1, "mean_absolute_difference_in_changes_between_members_as_percent_of_their_mean_size": 77.2}, "HSE06 against r²SCAN+rVV10": {"on_each_member's_sign": {"agree": 3, "disagree": 0}, "on_each_pair's_order": {"agree": 2, "disagree": 0, "too_close_to_tell": 1}, "mean_difference": -0.303, "mean_absolute_difference_as_percent_of_the_mean_size": 17.4, "mean_absolute_difference_in_changes_between_members_as_percent_of_their_mean_size": 75.3}}}, {"quantity": "the film's energy over the compound's usual crystal, in meV per cation", "methods_and_checks": ["Single points, in VASP unless another code is named, on r²SCAN+rVV10 structures that the learned potential PET-MAD searched, at 0 K with static nuclei. One-shot HSE06 is HSE06's energy and levels on r²SCAN+rVV10's orbitals, without self-consistency. r²SCAN+rVV10's bare surface energies, as means over Wulff shapes, against 17 measured on oxides, nearly all by calorimetry on powders: 28% off on average (our mark is 25%), and 7 are too large in size; the changes between them are 79% off (mark 50%), and 37 of 49 go the right way. This missed our marks. The measurements disagree too: monoclinic ZrO2 has 3.45 J/m² by its heat of solution (Radha et al., 2009), and 1.93 by that of adsorbing water (Drazin and Castro, 2015). r²SCAN+rVV10's shifts of the outer atoms, against 18 from diffraction on TiO2, Al2O3, MgO and ZnO: 64% off on average (our mark is 40%), and 12 are too large in size; 16 of 18 have the right sign. This missed our marks. A search with twice the effort, from another seed, found a lower form, by over 0.02 J/m², in 0 of 40 bare films that keep their phase. The largest gain was 0.00 J/m², or 0% of their mean surface energy. The records give the forms so found, but a film with no such start may have missed as much."], "members": [{"member": "HfO2", "r²SCAN+rVV10": 676.7, "r²SCAN": 585.5, "PBEsol": 582.0, "LDA": 680.3, "one-shot HSE06": 516.2, "HSE06": 514.9}, {"member": "ZrO2", "note": "A film that we count as having left this phase is 0.07 J/m² lower in r²SCAN+rVV10. ZrO2's free Pbcn crystal isn't quite a minimum in r²SCAN+rVV10. ", "r²SCAN+rVV10": 648.0, "r²SCAN": 578.2, "PBEsol": 563.5, "LDA": 642.8, "one-shot HSE06": 547.1, "HSE06": 548.2}, {"member": "Hf0.5Zr0.5O2", "r²SCAN+rVV10": 667.7, "r²SCAN": 581.5, "PBEsol": 578.2, "LDA": 674.0, "one-shot HSE06": 517.8, "HSE06": 518.7}], "agreement": {"margin": 3.0, "all methods": {"on_each_member's_sign": {"agree": 3, "disagree": 0}, "on_each_pair's_order": {"agree": 0, "disagree": 3}}, "r²SCAN against r²SCAN+rVV10": {"on_each_member's_sign": {"agree": 3, "disagree": 0}, "on_each_pair's_order": {"agree": 3, "disagree": 0}, "mean_difference": -82.4, "mean_absolute_difference_as_percent_of_the_mean_size": 12.4, "mean_absolute_difference_in_changes_between_members_as_percent_of_their_mean_size": 74.6}, "PBEsol against r²SCAN+rVV10": {"on_each_member's_sign": {"agree": 3, "disagree": 0}, "on_each_pair's_order": {"agree": 3, "disagree": 0}, "mean_difference": -89.6, "mean_absolute_difference_as_percent_of_the_mean_size": 13.5, "mean_absolute_difference_in_changes_between_members_as_percent_of_their_mean_size": 35.5}, "LDA against r²SCAN+rVV10": {"on_each_member's_sign": {"agree": 3, "disagree": 0}, "on_each_pair's_order": {"agree": 3, "disagree": 0}, "mean_difference": 1.57, "mean_absolute_difference_as_percent_of_the_mean_size": 0.8, "mean_absolute_difference_in_changes_between_members_as_percent_of_their_mean_size": 40.1}, "one-shot HSE06 against r²SCAN+rVV10": {"on_each_member's_sign": {"agree": 3, "disagree": 0}, "on_each_pair's_order": {"agree": 0, "disagree": 2, "too_close_to_tell": 1}, "mean_difference": -137.0, "mean_absolute_difference_as_percent_of_the_mean_size": 20.6, "mean_absolute_difference_in_changes_between_members_as_percent_of_their_mean_size": 207.7}, "HSE06 against r²SCAN+rVV10": {"on_each_member's_sign": {"agree": 3, "disagree": 0}, "on_each_pair's_order": {"agree": 0, "disagree": 3}, "mean_difference": -137.0, "mean_absolute_difference_as_percent_of_the_mean_size": 20.6, "mean_absolute_difference_in_changes_between_members_as_percent_of_their_mean_size": 216.0}}}, {"quantity": "the film's gap, in eV", "methods_and_checks": ["Single points, in VASP unless another code is named, on r²SCAN+rVV10 structures that the learned potential PET-MAD searched, at 0 K with static nuclei. One-shot HSE06 is HSE06's energy and levels on r²SCAN+rVV10's orbitals, without self-consistency. The crystals' ionisation energies in HSE06, one-shot or self-consistent, against 9 from photoemission on oxides and GaN: 7% off on average (our mark is 10%), and 3 are too large in size; the changes between them are 71% off (mark 50%), and 24 of 27 go the right way. This missed our marks. A search with twice the effort, from another seed, found a lower form, by over 0.02 J/m², in 0 of 40 bare films that keep their phase. The largest gain was 0.00 J/m², or 0% of their mean surface energy. The records give the forms so found, but a film with no such start may have missed as much. One-shot gaps are wider than self-consistent ones by 10% in TiO2, 32% in CeO2, and within 5% of them in our other compounds that had both."], "members": [{"member": "HfO2", "r²SCAN+rVV10": 4.87, "one-shot HSE06": 6.02, "HSE06": 5.86}, {"member": "ZrO2", "note": "A film that we count as having left this phase is 0.07 J/m² lower in r²SCAN+rVV10. ZrO2's free Pbcn crystal isn't quite a minimum in r²SCAN+rVV10. ", "r²SCAN+rVV10": 4.22, "one-shot HSE06": 5.41, "HSE06": 5.3}, {"member": "Hf0.5Zr0.5O2", "r²SCAN+rVV10": 4.55, "one-shot HSE06": 5.78, "HSE06": 5.67}], "agreement": {"margin": 0.05, "all methods": {"on_each_member's_sign": {"agree": 3, "disagree": 0}, "on_each_pair's_order": {"agree": 3, "disagree": 0}}, "one-shot HSE06 against r²SCAN+rVV10": {"on_each_member's_sign": {"agree": 3, "disagree": 0}, "on_each_pair's_order": {"agree": 3, "disagree": 0}, "mean_difference": 1.19, "mean_absolute_difference_as_percent_of_the_mean_size": 26.2, "mean_absolute_difference_in_changes_between_members_as_percent_of_their_mean_size": 12.3}, "HSE06 against r²SCAN+rVV10": {"on_each_member's_sign": {"agree": 3, "disagree": 0}, "on_each_pair's_order": {"agree": 3, "disagree": 0}, "mean_difference": 1.06, "mean_absolute_difference_as_percent_of_the_mean_size": 23.4, "mean_absolute_difference_in_changes_between_members_as_percent_of_their_mean_size": 20.0}}}, {"quantity": "the crystal's ionisation energy through the film's faces, as their mean, in eV", "methods_and_checks": ["Single points, in VASP unless another code is named, on r²SCAN+rVV10 structures that the learned potential PET-MAD searched, at 0 K with static nuclei. One-shot HSE06 is HSE06's energy and levels on r²SCAN+rVV10's orbitals, without self-consistency. The crystals' ionisation energies in HSE06, one-shot or self-consistent, against 9 from photoemission on oxides and GaN: 7% off on average (our mark is 10%), and 3 are too large in size; the changes between them are 71% off (mark 50%), and 24 of 27 go the right way. This missed our marks. A search with twice the effort, from another seed, found a lower form, by over 0.02 J/m², in 0 of 40 bare films that keep their phase. The largest gain was 0.00 J/m², or 0% of their mean surface energy. The records give the forms so found, but a film with no such start may have missed as much. One-shot gaps are wider than self-consistent ones by 10% in TiO2, 32% in CeO2, and within 5% of them in our other compounds that had both."], "members": [{"member": "HfO2", "r²SCAN+rVV10": 7.07, "one-shot HSE06": 7.81, "HSE06": 7.76}, {"member": "ZrO2", "note": "A film that we count as having left this phase is 0.07 J/m² lower in r²SCAN+rVV10. ZrO2's free Pbcn crystal isn't quite a minimum in r²SCAN+rVV10. ", "r²SCAN+rVV10": 6.6, "one-shot HSE06": 7.36, "HSE06": 7.29}, {"member": "Hf0.5Zr0.5O2", "r²SCAN+rVV10": 6.91, "one-shot HSE06": 7.67, "HSE06": 7.62}], "agreement": {"margin": 0.05, "all methods": {"on_each_member's_sign": {"agree": 3, "disagree": 0}, "on_each_pair's_order": {"agree": 3, "disagree": 0}}, "one-shot HSE06 against r²SCAN+rVV10": {"on_each_member's_sign": {"agree": 3, "disagree": 0}, "on_each_pair's_order": {"agree": 3, "disagree": 0}, "mean_difference": 0.753, "mean_absolute_difference_as_percent_of_the_mean_size": 11.0, "mean_absolute_difference_in_changes_between_members_as_percent_of_their_mean_size": 4.3}, "HSE06 against r²SCAN+rVV10": {"on_each_member's_sign": {"agree": 3, "disagree": 0}, "on_each_pair's_order": {"agree": 3, "disagree": 0}, "mean_difference": 0.697, "mean_absolute_difference_as_percent_of_the_mean_size": 10.2, "mean_absolute_difference_in_changes_between_members_as_percent_of_their_mean_size": 4.3}}}, {"quantity": "the mean surface stress, in N/m", "methods_and_checks": ["Single points, in VASP unless another code is named, on r²SCAN+rVV10 structures that the learned potential PET-MAD searched, at 0 K with static nuclei. One-shot HSE06 is HSE06's energy and levels on r²SCAN+rVV10's orbitals, without self-consistency. It hasn't been checked against measurements. A search with twice the effort, from another seed, found a lower form, by over 0.02 J/m², in 0 of 40 bare films that keep their phase. The largest gain was 0.00 J/m², or 0% of their mean surface energy. The records give the forms so found, but a film with no such start may have missed as much."], "members": [{"member": "HfO2", "r²SCAN+rVV10": -1.81}, {"member": "ZrO2", "note": "A film that we count as having left this phase is 0.07 J/m² lower in r²SCAN+rVV10. ZrO2's free Pbcn crystal isn't quite a minimum in r²SCAN+rVV10. ", "r²SCAN+rVV10": 2.06}, {"member": "Hf0.5Zr0.5O2", "r²SCAN+rVV10": -1.57}]}]}